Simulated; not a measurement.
{"formula": "YCrO3", "space_group": "C2/c", "property": "orbital make-up of the electronic states", "method": {"name": "r²SCAN+U (U = 1 eV on Cr), with Löwdin's projections of the states", "program": "our DFT code", "known_error": "In our tests on eleven compounds of Cr to Ni, VASP's U, which acts on other orbitals than our DFT code's, gave the d states 1 to 9 points more of the valence edge, in one made the lowest empty state another band's, and moved the d states' centre up by up to 0.4 eV and the anion's p down by up to 0.6 in the five where those were compared, while another choice of orbitals often changes a share by 10 to 60% of itself."}, "notes": ["Our DFT code projects the states on free atoms' orbitals, made orthogonal by Löwdin's method, and our own script averages over energy, so counts and shares are approximate.", "A shell's centre is the mean energy of the middle 80% of its filled states, over all its element's atoms, and its marks are the means around their 10% and 90% points. Its count includes its share of the bonds, so a formally empty shell has one too.", "What a shell has below the lowest energy that is counted, as in the 2s bands of N, O and F, is left out, so its count can be short.", "Energies are from the valence-band top, and states are counted down to −12 eV. A shell may have gaps between its marks, so its centre is a mean and needn't be a level. Weight in a distant band can pull a mark far out, and the centre too.", "The U lowers the filled states of the shell that it acts on and raises the empty ones, so these figures depend on its size.", "The shares of the highest filled and the lowest empty state are means over any states that are degenerate with them. Those within 0.3 eV can differ, since a flatter band nearby can outweigh that state.", "The rest of the states lies in shells that aren't named, such as most elements' outer s, or in no orbital, as between the atoms. Most metals' empty p shells aren't projected on, so their neighbours' counts and shares take in part of that weight.", "The d shell of Y is wide enough to take in part of the neighbours' states, so its weight in the filled states can be too high.", "The remaining notes are on the crystal's structure and ground state.", "In our tests on oxides, the gap in r²SCAN with a U missed measured ones by 0.5 eV on average, and was about as often too wide as too narrow.", "r²SCAN+U can choose the wrong magnetic order, or give one to a crystal that really has none."], "caution": "The crystal's structure or ground state is in some doubt; see the notes after the results.", "values": {"filled_shells": {"Y 4d": {"electrons_per_atom": 1.2, "centre_eV": -3.86, "lower_mark_eV": -5.5, "upper_mark_eV": -1.6}, "Cr 3d": {"electrons_per_atom": 4.1, "centre_eV": -2.35, "lower_mark_eV": -5.2, "upper_mark_eV": -0.2}, "O 2p": {"electrons_per_atom": 5.0, "centre_eV": -3.43, "lower_mark_eV": -5.3, "upper_mark_eV": -1.5}}, "shares_within_0.3_eV_of_the_valence_band_top_percent": {"Cr 3d": 59, "O 2p": 36, "Y 4d": 3, "the rest": 3}, "shares_within_0.3_eV_of_the_conduction_band_bottom_percent": {"Cr 3d": 80, "O 2p": 6, "Y 4d": 5, "the rest": 9}, "shares_of_the_highest_filled_state_percent": {"Cr 3d": 57, "O 2p": 40, "Y 4d": 1, "the rest": 2}, "shares_of_the_lowest_empty_state_percent": {"Cr 3d": 79, "Y 4d": 9, "O 2p": 5, "the rest": 8}}, "structure": {"cell": {"a": 9.385, "b": 5.37, "c": 9.312, "beta": 109.89}, "sites": [["Y", "8f", 0.1368, 0.2159, 0.6352], ["Cr", "4c", 0.25, 0.25, 0], ["Cr", "4e", 0, 0.2643, 0.25], ["O", "8f", 0.071, 0.2368, 0.0706], ["O", "8f", 0.1511, 0.479, 0.8342], ["O", "8f", 0.1618, 0.0219, 0.3543]], "relaxed_in": "r²SCAN+U (U = 1 eV on Cr)", "starting_structure": "a calculated one from the Alexandria database"}, "ground_state": {"method": "r²SCAN+U", "program": "our DFT code", "energy_above_hull_meV_per_atom": 53, "magnetic_order": "ferrimagnetic"}, "notes_on_the_results": {"notes": ["The remaining notes are on the crystal's structure and ground state.", "The crystal lies 53 meV per atom above another structure of this formula, one from the Materials Project in space group Pnma.", "Its opposed Cr moments are equal, as in an antiferromagnet, and it counts as ferrimagnetic only because no symmetry relates their sites."]}, "run_times": {"this_property": ["Our DFT code, r²SCAN+U single point with density of states (20 atoms, 6×6×6 k-mesh, 13×13×13 k-mesh for the density of states, spin-polarised): 2.5 min on 16 vCPUs (AMD EPYC)."]}}